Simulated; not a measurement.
{"formula": "HfRhP", "space_group": "Pnma", "property": "orbital make-up of the electronic states", "method": {"name": "r²SCAN, with Löwdin's projections of the states", "program": "our DFT code", "known_error": "In our tests on 61 crystals, our DFT code and VASP agreed within 0.05 eV on a centre and 1 point on a share nine times in ten, but another choice of orbitals often changes a share by 10 to 60% of itself, and typically moves a centre by 0.1 eV, or by 0.3 for an early metal's d and 0.7 for a metal's p."}, "notes": ["Our DFT code projects the states on free atoms' orbitals, made orthogonal by Löwdin's method, and our own script averages over energy, so counts and shares are approximate.", "A shell's centre is the mean energy of the middle 80% of its filled states, over all its element's atoms, and its marks are the means around their 10% and 90% points. Its count includes its share of the bonds, so a formally empty shell has one too.", "Energies are from the Fermi level, and states are counted down to −12 eV, or −17 for Hf 5d and P 3p. A shell may have gaps between its marks, so its centre is a mean and needn't be a level. Weight in a distant band can pull a mark far out, and the centre too.", "Densities of states are of both spins, and are converged to about 5%, except beside narrow peaks and in dips. Those at the Fermi level are averaged over about 0.1 eV, so beside a steep edge they take in its tail.", "The rest of the states lies in shells that aren't named, such as most elements' outer s, or in no orbital, as between the atoms. Most metals' empty p shells aren't projected on, so their neighbours' counts and shares take in part of that weight.", "These states are calculated without spin–orbit coupling, which would split Hf 5d."], "structure": {"cell": {"a": 6.451, "b": 3.767, "c": 7.379}, "sites": [["Hf", "4c", 0.0284, 0.25, 0.1801], ["Rh", "4c", 0.1445, 0.25, 0.5635], ["P", "4c", 0.257, 0.25, 0.8766]], "relaxed_in": "r²SCAN", "starting_structure": "a calculated one, made by putting other elements into a structure from the Materials Project or the Crystallography Open Database and relaxing it with the learned potential PET-OMat"}, "values": {"filled_shells": {"Hf 5d": {"electrons_per_atom": 3.1, "centre_eV": -3.32, "lower_mark_eV": -8.6, "upper_mark_eV": -0.7}, "Rh 4d": {"electrons_per_atom": 8.2, "centre_eV": -3.3, "lower_mark_eV": -5.9, "upper_mark_eV": -1.1}, "P 3p": {"electrons_per_atom": 3.6, "centre_eV": -5.19, "lower_mark_eV": -7.1, "upper_mark_eV": -1.7}}, "states_at_the_fermi_level_per_eV_per_atom": 0.065, "mean_states_per_eV_per_atom_in_ranges_from_the_fermi_level": {"−1.5 to 0 eV": 0.53, "−0.3 to 0 eV": 0.33, "0 to 0.3 eV": 0.044, "0 to 1.5 eV": 0.39}, "shares_at_the_fermi_level_percent": {"Rh 4d": 42, "Hf 5d": 41, "P 3p": 13, "the rest": 5}, "states_at_the_fermi_level_per_eV_per_atom_of_its_element": {"Hf 5d": 0.079, "Rh 4d": 0.082, "P 3p": 0.024}}, "ground_state": {"method": "r²SCAN", "program": "our DFT code", "energy_above_hull_meV_per_atom": 0, "magnetic_order": "none"}, "notes_on_the_results": {"notes": ["Within 1.5 eV of the Fermi level the density of states, per eV and atom and averaged over about 0.1 eV, is highest (0.78) at −0.80 eV. Within 1.5 eV of the Fermi level it is lowest (0.035) at +0.10 eV."]}, "run_times": {"this_property": ["Our DFT code, r²SCAN single point with density of states (12 atoms, 300 k-points, 1,530-point k-mesh for the density of states): 42 s on 16 vCPUs (AMD EPYC)."]}}